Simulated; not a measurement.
{"material": "amorphous MgAl₂O₄", "defect": "interstitial Cu", "method": "These results are calculated by density functional theory, in the hybrid HSE06 unless a key names another functional. The film is modelled by 6 periodic cells, with no surface, which were chosen from 8 for a low energy and a wide gap. First the learned potential PET-MAD-S 1.6 quenched them from the melt at about 60 K/ps, with springs to keep hot anions from pairing. r²SCAN then aged each by keeping whichever of over 100 local disturbances lowered it, and r²SCAN+rVV10 relaxed it to zero stress. Plain r²SCAN then relaxed its atoms once more. Each site is a random hollow of a cell. The film only relaxes about the defect, and isn't melted or annealed with it, so an impurity that was there during growth may be bonded otherwise. The search can move the defect by a bond or more, and to another place at each charge. Our plane-wave PAW DFT code relaxed each charge at fixed volume and spin, first in r²SCAN (500 eV) from distorted starts and from the neighbouring charges' structures, and then in HSE06 (450 eV) from the best of those, at the k-point (¼, ¼, ¼), with Γ too for the band edges. Spin–orbit coupling and zero-point motion are left out. Charged cells have Kumagai and Oba's correction, and vertical levels that of Gake et al., both in our own code, with the film's dielectric constants from perturbation theory in r²SCAN, at Γ in one to three of its cells.", "known_error": "In our tests, mostly on vacancies, H and main-group guests in oxides and nitrides, a site's thermodynamic level in HSE06 moved by 0.05 eV in VASP at the same structures (root mean square), by 0.2 in a cell four times as large, and by 0.2 with 60% more starts, which moved a mean of six sites by 0.1. Most hardly moved, and a few by 1 eV or more. Those starts moved HSE06's vertical levels by 0.4 eV, and formation energies in both HSE06 and r²SCAN by 0.2, apart from two sites in Si₃N₄. Where we compared them, HSE06's gaps of such cells lay from about 1.5 eV under measured ones (SiO₂ and AlN) to about 1 over (Nb₂O₅), so whether a level near an edge is in a real film's gap isn't settled.", "check_against_measurements": "In HSE06, eleven vertical levels in amorphous oxides were 0.9 eV from measured absorption, photoemission and detrapping energies (root mean square), which misses our bar of 0.6, though an absorption also has the attraction that these leave out. The error in a change was 1.2 eV, against 2.1 for predicting none. HSE06's thermodynamic levels in two silicate glasses failed against redox potentials in melts: under 80% of pairs were in order, and changes were worse than predicting none. A melt compensates each charge and these cells don't, and the errors follow the defect's charge, by about 1 eV for each unit.", "definitions": "A level is the Fermi level at which two relaxed charges are equal in energy, whatever barrier lies between them. A vertical level keeps the atoms of its first charge, and has no attraction between electron and hole. Each method's edges are its own highest filled and lowest empty levels of the same cell with nothing added. They can be tail states, and they and the film's own traps can lie on the miscoordinated atoms that a fast quench leaves. U is the level at which a charge gains an electron less that at which it loses one. It is given only at sites where every carrier is on or beside the defect, and the spin on the Cu changes in both steps with no bond between anions made or broken, so its mean needn't be the difference of the mean levels. A carrier counts as spread if under about half of it lies in a sphere of 15 atoms' volume. So small a cell can't hold a shallow, hydrogen-like state. A state with no unpaired electron is spin-restricted. Each method has its own state of each charge, which is the lowest that it found, except that one with a spread carrier has to be 0.7 eV lower to count, and one with a carrier trapped elsewhere 0.5 eV. Charges that weren't tried can be lower, as the film itself can trap further carriers. A bond is any contact within 0.45 Å of the covalent radii's sum that no third atom bridges at over 80°. Formation energies have the Fermi level at the method's own valence edge, and exchange atoms with fcc Cu. They leave out what the glass itself gained, where undoing the defect shows a gain. If the Cu held all the change, its formal valence would be the charge. An atom's spin or share is that in its Voronoi cell.", "charges_tried": ["+3", "+2", "+1", "0", "−1"], "site": "2 of 6", "place_angstrom": [8.51, 9.69, 10.14], "the_host_cells_atoms_by_number_of_bonds_in_r2scan": {"Al": {"4": 19, "5": 10, "6": 1}, "Mg": {"4": 4, "5": 9, "6": 2}, "O": {"3": 37, "4": 21, "5": 2}}, "structure_before_relaxing_made_from_the_r2scan_host": {"lattice_angstrom": [[10.56, -0.087, -0.079], [-0.087, 10.398, -0.064], [-0.079, -0.064, 10.537]], "positions_angstrom": {"Al1": [5.94, 4.64, 3.95], "Al2": [5.95, 8.76, 10.22], "Al3": [5.32, 10.09, 2.38], "Al4": [1.57, 4.06, 5.1], "Al5": [8.89, 0.0, 6.68], "Al6": [9.71, 3.0, 6.85], "Al7": [7.87, 10.24, 4.1], "Al8": [3.29, 1.62, 6.0], "Al9": [7.21, 6.09, 9.44], "Al10": [3.18, 3.06, 10.16], "Al11": [3.85, 9.22, 8.39], "Al12": [7.29, 5.31, 6.71], "Al13": [7.19, 7.39, 4.43], "Al14": [5.62, 9.8, 5.71], "Al15": [7.66, 0.69, 9.35], "Al16": [1.58, 4.3, 8.34], "Al17": [3.23, 5.03, 2.87], "Al18": [1.91, 7.24, 1.39], "Al19": [8.94, 4.17, 0.92], "Al20": [9.5, 0.74, 1.58], "Al21": [7.02, 2.3, 2.41], "Al22": [2.99, 9.63, 4.07], "Al23": [2.11, 7.1, 7.51], "Al24": [0.29, 9.25, 0.01], "Al25": [0.28, 5.65, 2.69], "Al26": [8.62, 8.23, 8.34], "Al27": [1.85, 6.88, 4.58], "Al28": [1.07, 2.92, 1.7], "Al29": [1.96, 0.83, 8.61], "Al30": [5.17, 1.2, 8.77], "Mg31": [10.23, 6.02, 9.62], "Mg32": [6.69, 2.31, 6.57], "Mg33": [3.83, 2.1, 2.9], "Mg34": [4.25, 4.38, 7.03], "Mg35": [10.3, 2.08, 9.4], "Mg36": [4.41, 6.1, 9.24], "Mg37": [8.94, 4.28, 4.41], "Mg38": [4.57, 6.79, 5.51], "Mg39": [6.35, 3.65, 9.91], "Mg40": [0.56, 1.37, 4.51], "Mg41": [9.75, 6.82, 6.17], "Mg42": [5.39, 6.77, 1.65], "Mg43": [0.98, 9.42, 6.35], "Mg44": [2.75, 0.15, 0.73], "Mg45": [10.33, 8.89, 3.32], "O46": [0.87, 0.31, 9.89], "O47": [1.13, 6.06, 8.43], "O48": [6.85, 2.01, 8.51], "O49": [5.71, 8.7, 1.39], "O50": [0.41, 5.51, 4.59], "O51": [5.92, 5.77, 0.06], "O52": [4.77, 2.57, 9.85], "O53": [8.52, 5.19, 10.15], "O54": [1.61, 4.31, 2.65], "O55": [6.11, 6.34, 3.42], "O56": [0.61, 6.15, 0.96], "O57": [1.29, 9.89, 4.38], "O58": [5.68, 4.97, 5.69], "O59": [5.03, 10.1, 7.43], "O60": [9.62, 1.39, 7.53], "O61": [6.12, 9.73, 3.87], "O62": [10.45, 3.32, 0.46], "O63": [2.68, 2.33, 1.16], "O64": [8.12, 0.9, 2.69], "O65": [4.63, 2.36, 6.94], "O66": [4.52, 8.06, 9.48], "O67": [2.53, 2.45, 4.56], "O68": [10.39, 3.8, 8.21], "O69": [9.96, 8.0, 9.45], "O70": [9.0, 1.08, -0.07], "O71": [9.61, 8.75, 6.77], "O72": [0.25, 1.66, 2.55], "O73": [1.13, 7.42, 6.07], "O74": [-0.03, 3.13, 5.34], "O75": [9.53, 0.26, 4.97], "O76": [7.96, 9.85, 8.13], "O77": [8.36, 6.48, 7.75], "O78": [3.07, 4.66, 9.46], "O79": [8.13, 3.71, 6.42], "O80": [8.14, 6.05, 5.21], "O81": [3.52, 0.34, 9.36], "O82": [7.22, 0.48, 5.85], "O83": [3.3, 7.98, 4.54], "O84": [6.11, 8.03, 5.73], "O85": [5.53, 1.43, 2.25], "O86": [2.94, 5.44, 4.57], "O87": [2.28, 4.03, 6.73], "O88": [1.94, 0.85, 6.87], "O89": [2.26, 8.82, 7.86], "O90": [4.11, 0.25, 5.17], "O91": [1.86, 2.53, 9.07], "O92": [3.5, 10.23, 2.47], "O93": [10.05, 9.51, 1.48], "O94": [7.49, 3.19, 0.99], "O95": [1.05, 7.36, 3.04], "O96": [9.29, 4.79, 2.52], "O97": [6.24, 5.06, 8.22], "O98": [1.91, 8.72, 0.55], "O99": [3.41, 6.4, 1.8], "O100": [7.15, 3.38, 3.81], "O101": [6.13, 0.09, 10.0], "O102": [7.28, 7.84, 9.6], "O103": [3.73, 6.42, 7.29], "O104": [4.6, 3.99, 2.98], "O105": [8.44, 8.5, 3.86], "Cu106": [8.51, 9.69, 10.14]}}, "gap_in_hse06_ev": 5.35, "gap_in_r2scan_ev": 4.29, "levels": [{"charges": "+3/+2", "above_valence_edge_in_hse06_ev": -0.02, "below_conduction_edge_in_hse06_ev": 5.36, "above_valence_edge_in_r2scan_ev": -0.67, "notes_on_hse06": ["Here it lies below the valence edge, so charge +3 is at best metastable.", "Here a carrier lies mainly on the film's atoms beyond the defect's first neighbours at charge +3, in a trap that the film has anyway or that the defect made."]}, {"charges": "+2/+1", "above_valence_edge_in_hse06_ev": 1.53, "below_conduction_edge_in_hse06_ev": 3.82, "above_valence_edge_in_r2scan_ev": 0.74}, {"charges": "+1/0", "above_valence_edge_in_hse06_ev": 4.71, "below_conduction_edge_in_hse06_ev": 0.63, "above_valence_edge_in_r2scan_ev": 3.83}, {"charges": "0/−1", "above_valence_edge_in_hse06_ev": 4.23, "below_conduction_edge_in_hse06_ev": 1.12, "above_valence_edge_in_r2scan_ev": 3.3}, {"charges": "+1/−1", "above_valence_edge_in_hse06_ev": 4.47, "below_conduction_edge_in_hse06_ev": 0.88, "above_valence_edge_in_r2scan_ev": 3.57}], "vertical_levels": [{"from_charge": "+2", "to_charge": "+1", "above_valence_edge_in_hse06_ev": 3.06, "below_conduction_edge_in_hse06_ev": 2.29}, {"from_charge": "+1", "to_charge": "+2", "above_valence_edge_in_hse06_ev": 0.01, "below_conduction_edge_in_hse06_ev": 5.34}, {"from_charge": "0", "to_charge": "+1", "above_valence_edge_in_hse06_ev": 2.35, "below_conduction_edge_in_hse06_ev": 3.0}, {"from_charge": "0", "to_charge": "−1", "above_valence_edge_in_hse06_ev": 5.46, "below_conduction_edge_in_hse06_ev": -0.11, "notes_on_hse06": ["Here it lies within the conduction band."]}, {"from_charge": "−1", "to_charge": "0", "above_valence_edge_in_hse06_ev": 2.84, "below_conduction_edge_in_hse06_ev": 2.5}], "u_by_charge_in_hse06_ev": {"+1": 3.19, "0": -0.49}, "states_in_hse06": [{"charge": "+3", "unpaired_electrons": 2, "carriers": "some trapped elsewhere in the film", "formation_energy_in_r2scan_ev": -0.8, "correction_included_in_hse06_ev": 2.47, "bonds_of_the_added_Cu": "O at 1.97, O at 1.99, O at 2.06, O at 2.08 Å", "atoms_with_most_spin": [{"atom": "Cu106", "spin": 0.74}, {"atom": "O78", "spin": 0.6, "from_the_added_atom_angstrom": 6.6, "bonds": "Al at 1.82, Mg at 2.06, Al at 2.09 Å"}, {"atom": "O47", "spin": 0.28, "from_the_added_atom_angstrom": 5.9, "bonds": "Al at 1.76, Al at 1.80, Mg at 1.97 Å"}, {"atom": "O52", "spin": 0.11, "from_the_added_atom_angstrom": 6.2, "bonds": "Al at 1.69, Al at 1.82, Mg at 1.93 Å"}], "other_minima": [{"uncorrected_energy_over_this_in_hse06_ev": 1.19, "unpaired_electrons": 0, "carriers": "on or beside the defect"}], "unpaired_electrons_tried_in_either_method": [0, 2], "starts": {"HSE06": 3, "r²SCAN": 21}, "largest_force_ev_per_angstrom": 0.026, "relaxed_positions_of_atoms_that_moved_over_0.15_angstrom": {"Al9": [7.35, 6.15, 9.49], "Al16": [1.57, 4.15, 8.28], "Al18": [1.89, 7.28, 1.56], "Al23": [2.22, 7.01, 7.66], "Al26": [8.8, 8.26, 8.31], "Mg31": [10.39, 5.97, 9.76], "Mg34": [4.18, 4.36, 6.86], "Mg36": [4.64, 6.09, 9.12], "Mg43": [1.1, 9.33, 6.44], "O47": [1.48, 5.88, 8.78], "O49": [5.99, 8.72, 1.41], "O66": [4.69, 8.07, 9.42], "O69": [10.16, 7.93, 9.36], "O72": [0.3, 1.48, 2.49], "O73": [1.15, 7.26, 6.29], "O75": [9.5, 0.07, 4.82], "O78": [3.23, 4.63, 9.44], "O89": [2.34, 8.74, 7.97], "O92": [3.55, 10.08, 2.47], "O93": [9.79, 9.39, 1.38], "O95": [1.01, 7.38, 3.19], "O98": [1.85, 8.77, 0.72], "O102": [7.58, 7.95, 10.01], "O105": [8.29, 8.46, 3.42], "Cu106": [7.96, 8.39, 12.0]}}, {"charge": "+2", "unpaired_electrons": 1, "carriers": "on or beside the defect", "lowest_of_the_charges_tried_at_fermi_levels": "below 1.53 eV", "formation_energy_in_r2scan_ev": -1.47, "correction_included_in_hse06_ev": 1.33, "bonds_of_the_added_Cu": "O at 1.98, O at 2.01, O at 2.07, O at 2.08 Å", "atoms_with_most_spin": [{"atom": "Cu106", "spin": 0.74}], "other_minima": [{"uncorrected_energy_over_this_in_hse06_ev": 0.38, "unpaired_electrons": 1}], "unpaired_electrons_tried_in_either_method": [1], "starts": {"HSE06": 2, "r²SCAN": 14}, "largest_force_ev_per_angstrom": 0.01, "relaxed_positions_of_atoms_that_moved_over_0.15_angstrom": {"Mg41": [9.9, 6.7, 6.26], "O47": [1.0, 6.0, 8.29], "O49": [5.96, 8.71, 1.43], "O72": [0.32, 1.49, 2.48], "O75": [9.52, 0.03, 4.84], "O77": [8.23, 6.58, 7.87], "O93": [9.79, 9.4, 1.41], "O98": [1.85, 8.77, 0.7], "O102": [7.52, 7.92, 10.03], "O105": [8.29, 8.45, 3.42], "Cu106": [7.94, 8.39, 12.0]}}, {"charge": "+1", "unpaired_electrons": 0, "carriers": "on or beside the defect", "lowest_of_the_charges_tried_at_fermi_levels": "above 1.53 eV and below 4.47 eV", "formation_energy_in_r2scan_ev": -0.73, "correction_included_in_hse06_ev": 0.43, "bonds_of_the_added_Cu": "O at 2.03, O at 2.04, O at 2.21 Å", "unpaired_electrons_tried_in_either_method": [0, 2], "starts": {"HSE06": 2, "r²SCAN": 17}, "largest_force_ev_per_angstrom": 0.007, "relaxed_positions_of_atoms_that_moved_over_0.15_angstrom": {"O49": [5.95, 8.71, 1.39], "O93": [9.85, 9.47, 1.47], "Cu106": [7.89, 8.61, 12.12]}}, {"charge": "0", "unpaired_electrons": 1, "carriers": "on or beside the defect", "formation_energy_in_r2scan_ev": 3.1, "bonds_of_the_added_Cu": "O at 2.16, O at 2.18, Al at 2.72 Å", "atoms_with_most_spin": [{"atom": "Cu106", "spin": 0.45}, {"atom": "Al2", "spin": 0.13, "from_the_added_atom_angstrom": 2.7, "bonds": "O at 1.76, O at 1.77, O at 1.83, O at 1.83, Cu at 2.72 Å"}], "other_minima": [{"uncorrected_energy_over_this_in_hse06_ev": 0.09, "unpaired_electrons": 1}], "unpaired_electrons_tried_in_either_method": [1], "starts": {"HSE06": 2, "r²SCAN": 19}, "largest_force_ev_per_angstrom": 0.031, "relaxed_positions_of_atoms_that_moved_over_0.15_angstrom": {"Al2": [6.04, 8.64, 10.31], "Al17": [3.1, 4.89, 2.85], "Al18": [1.74, 7.11, 1.43], "Al25": [0.12, 5.68, 2.84], "Al30": [5.21, 1.07, 8.88], "Mg39": [6.43, 3.48, 9.78], "Mg41": [9.79, 6.76, 6.04], "Mg42": [5.21, 6.79, 1.75], "Mg44": [3.54, -0.88, 0.57], "Mg45": [10.35, 9.01, 3.42], "O46": [0.75, 0.27, 9.72], "O47": [1.24, 6.01, 8.59], "O49": [5.2, 8.8, 1.35], "O50": [0.23, 5.59, 4.7], "O51": [5.83, 5.97, 0.13], "O54": [1.38, 4.3, 2.91], "O55": [5.97, 6.37, 3.5], "O56": [0.44, 6.05, 1.05], "O63": [2.75, 2.97, 1.28], "O77": [8.56, 6.41, 7.65], "O78": [3.3, 4.57, 9.17], "O98": [1.82, 8.56, 0.53], "O99": [3.25, 6.27, 1.78], "O102": [7.14, 7.76, 9.25], "O105": [8.39, 8.48, 3.71], "Cu106": [8.08, 8.32, 12.08]}}, {"charge": "−1", "unpaired_electrons": 0, "carriers": "on or beside the defect", "lowest_of_the_charges_tried_at_fermi_levels": "above 4.47 eV", "formation_energy_in_r2scan_ev": 6.4, "correction_included_in_hse06_ev": -0.05, "bonds_of_the_added_Cu": "O at 2.27, Al at 2.45, Mg at 2.96 Å", "other_minima": [{"uncorrected_energy_over_this_in_hse06_ev": 0.25, "unpaired_electrons": 0}], "unpaired_electrons_tried_in_either_method": [0], "starts": {"HSE06": 2, "r²SCAN": 15}, "largest_force_ev_per_angstrom": 0.037, "relaxed_positions_of_atoms_that_moved_over_0.15_angstrom": {"Al2": [6.14, 8.61, 10.39], "Al9": [7.12, 6.06, 9.62], "Al11": [3.95, 9.12, 8.32], "Al17": [3.13, 4.91, 2.85], "Al18": [1.77, 7.1, 1.41], "Al25": [0.13, 5.68, 2.81], "Al26": [8.62, 8.13, 8.21], "Al30": [5.24, 1.03, 8.94], "Mg41": [9.79, 6.78, 6.0], "Mg44": [3.52, -0.88, 0.58], "O46": [0.76, 0.24, 9.7], "O47": [1.27, 6.01, 8.59], "O49": [5.07, 8.83, 1.36], "O50": [0.25, 5.61, 4.68], "O52": [4.8, 2.43, 9.93], "O54": [1.41, 4.31, 2.91], "O55": [5.92, 6.36, 3.52], "O56": [0.46, 6.04, 1.03], "O63": [2.75, 2.95, 1.26], "O65": [4.65, 2.45, 6.8], "O77": [8.64, 6.38, 7.6], "O78": [3.31, 4.55, 9.14], "O81": [3.59, 0.2, 9.42], "O92": [3.41, 10.36, 2.52], "O97": [6.37, 5.02, 8.3], "O98": [1.81, 8.54, 0.51], "O99": [3.28, 6.27, 1.76], "O101": [6.24, -0.05, 10.06], "O102": [7.05, 7.71, 9.1], "Cu106": [7.84, 8.14, 12.11]}}]}